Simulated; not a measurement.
{"property": "XPS core-level shifts at a defect", "host": "cuprite Cu₂O", "formula": "Cu2O", "space_group": "Pn-3m", "defect": "Zn on a site of Cu", "symbol": "Zn_Cu(-1)", "charge": -1, "series": ["Core-level shifts of Zn in cuprite Cu₂O", "Core-level shifts of the host's atoms around a guest on a site of Cu in cuprite Cu₂O"], "method": "Every value is calculated by DFT, and not measured, in the plane-wave PAW program VASP 6.6.1. The cell has 120 sites, on a lattice from r²SCAN in our DFT code, with one mean-value k-point, a cutoff of 410 eV, a finer grid for the density than usual and the PAW files Cu, O and Zn. The start is the lowest state of this charge in an earlier search of many sites, shapes and spins, in r²SCAN and HSE06. Its relaxation is in the meta-GGA r²SCAN, as a closed shell. That state's bonds, charges and core levels are used to choose at most three atoms, within 5.5 Å of the defect. On that structure, r²SCAN, the screened hybrid HSE06 and the GGA PBEsol give each one's binding energy as the difference of two total energies (ΔSCF), without and with a whole core hole. Its electron leaves the cell, the valence electrons relax, and the atoms and the other core electrons are held. The hole has no spin, and there is no spin–orbit coupling. Such an energy holds a constant of the PAW file, so only its shift is given, from a reference in the same supercell. Our own code aligns each cell with the perfect one by its far atoms' core levels, and takes out the potential of a charged defect's images, as Kumagai and Oba's point charges (Phys. Rev. B 89, 195205) in the crystal's calculated static permittivity. Bader charges are from critic2, with the smooth valence density summed in the whole density's basins, so they can differ from all-electron ones. The warm-ups start from neutral atoms' density, which in a charged cell draws a harmless warning from VASP's mixer (BRMIX).", "definitions": "A positive shift is to a higher binding energy. It's that between two peaks of one sample, with one Fermi level, in the limit of few defects. A defect that moves the Fermi level also moves all the peaks together, which isn't counted. A charged defect's own potential is counted, with no screening by free carriers or by a nearby defect of the other sign. The initial-state part is from the Kohn–Sham core level in the ground state, and the screening part is the rest, which is negative where the electrons screen the hole better than at the reference. The final state is the one that an SCF with a closed shell reached, and there are no satellites, widths or intensities. Few atoms lie beside a dilute defect, so a shift doesn't show that its peak could be seen. A small v is a vacancy.", "lab_check": "This method missed its lab check, whose mark was a mean miss of 25%. On 36 shifts of a host's atom with one or two known bonds changed, r²SCAN's mean miss was 0.63 eV, or 56% of the measured shifts' mean size (59% in HSE06 and 52% in PBEsol). Of the 34 that were measured at 0.3 eV or more, it gave 33 the right sign and 1 almost no shift, but it gave the smaller shift of Si–H in silicon the wrong sign. All are lines of O, C, Si, Ge or As, so no metal's line was checked, and none was measured at a lone defect in a bulk crystal. They are of the same bond at a surface, at an interface or in a film, where its strain, screening and charge differ. Our shift was too large in 13 of the 14 where our defect was charged (mostly O–H), and too small in 15 of the 22 where it was neutral. On 6 shifts between two forms of a guest, mostly in heavily doped or implanted samples, r²SCAN's mean miss was 2.55 eV (89%), with every sign right. Most of that miss is from two shifts in SiO₂ between forms of opposite charge, which it made about 2.5 times too large.", "known_error": "In our tests in r²SCAN, a cell about twice as large moved 35 shifts at 16 charged defects by a mean 0.02 eV (1.5% of their mean size) and at most 0.08, and 12 shifts at 6 neutral ones by a mean 0.04 eV (6%) and at most 0.15, at a deep defect in silicon. A cutoff of 600 eV with harder PAW files for the light elements moved 20 shifts by a mean 0.01 eV (0.7%). Like atoms' core levels in the perfect cells differ by up to 0.04 eV, and mostly by under 0.01, so a shift of under 0.1 eV means little. Searching 61 defects again, with three times the random moves, found a lower state at 7 of their 183 stable charges (4%).", "lines": [{"line": "Zn 2p", "atom": "Zn1", "which": "the defect's own Zn", "neighbours_in_r²SCAN": "2 O at 1.98 Å and 1 Cu at 2.48 Å", "Bader_charge_in_r²SCAN_e": 0.65, "against": "the line of Zn_Cu(+1) in the same crystal", "note": "With the hole the far atoms feel only part of the charge that they do of a hole in the perfect crystal (71% in r²SCAN). So some charge may have fallen towards that hole, or another final state may lie close by, and this shift is less sure. With the hole in the reference the lowest empty level lies only 0.05 eV in r²SCAN above the highest filled one, at this k-point, and the far atoms feel only part of the charge that they do of a hole in the perfect crystal (66% in r²SCAN). So some charge may have fallen towards that hole, or another final state may lie close by, and this shift is less sure.", "shift_eV": {"r²SCAN": -2.37, "HSE06": -3.15}, "no_value": {"PBEsol": "Its reference gave no value. With the core hole, the far atoms feel about half of the usual charge or less, by a rough test of ours. So unless a filled defect level is only polarised, the valence band may have given the defect much of an electron, leaving a hole spread over the cell, whose energy this cell can't give."}, "agreement_between_methods": "The two methods agree on the sign. They span 0.78 eV, or 28% of their mean size.", "parts_in_r²SCAN_eV": {"initial_state": -2.13, "screening": -0.24}, "alignment_and_images_included_in_r²SCAN_eV": -0.87, "reference_sites_in_r²SCAN": [{"neighbours": "2 O at 1.85 Å", "Bader_charge_e": 1.02}]}, {"line": "O 1s", "atom": "O3", "which": "the O whose bonds the defect changes most, or one of several such, which is on or near a site of its own, 2.0 Å from the nearest part of the defect", "neighbours_in_r²SCAN": "3 Cu at 1.83 to 1.88 Å and 1 Zn at 1.98 Å", "Bader_charge_in_r²SCAN_e": -1.13, "against": "the line of O in the perfect crystal", "note": "With the hole the far atoms feel only part of the charge that they do of a hole in the perfect crystal (65% in r²SCAN and 64% in PBEsol). So some charge may have fallen towards that hole, or another final state may lie close by, and this shift is less sure.", "shift_eV": {"r²SCAN": -1.07, "HSE06": -1.31, "PBEsol": -1.0}, "agreement_between_methods": "The three methods agree on the sign. They span 0.31 eV, or 28% of their mean size.", "parts_in_r²SCAN_eV": {"initial_state": -0.79, "screening": -0.28}, "alignment_and_images_included_in_r²SCAN_eV": -0.43, "reference_sites_in_r²SCAN": [{"neighbours": "4 Cu at 1.84 Å", "Bader_charge_e": -1.1}]}, {"line": "Cu 2p", "atom": "Cu4", "which": "the Cu whose bonds the defect changes most, or one of several such, which is on or near a site of its own, 2.5 Å from the nearest part of the defect", "neighbours_in_r²SCAN": "2 O at 1.89 Å and 1 Zn at 2.48 Å", "Bader_charge_in_r²SCAN_e": 0.5, "against": "the line of Cu in the perfect crystal", "note": "With the hole the far atoms feel only part of the charge that they do of a hole in the perfect crystal (49% in r²SCAN, 71% in HSE06 and 49% in PBEsol). So some charge may have fallen towards that hole, or another final state may lie close by, and this shift is less sure.", "shift_eV": {"r²SCAN": -0.99, "HSE06": -1.41, "PBEsol": -0.82}, "agreement_between_methods": "The three methods agree on the sign. They span 0.59 eV, or 55% of their mean size.", "parts_in_r²SCAN_eV": {"initial_state": -0.57, "screening": -0.42}, "alignment_and_images_included_in_r²SCAN_eV": -0.42, "reference_sites_in_r²SCAN": [{"neighbours": "2 O at 1.84 Å", "Bader_charge_e": 0.55}]}], "structure_in_r²SCAN": {"shape": "One Zn lies 0.67 Å from a 2-fold site of Cu, with 2 O at 1.98 Å and 1 Cu at 2.48 Å.", "largest_force_eV_per_Å": 0.03, "triplet_above_the_closed_shell_at_this_structure_and_k_point_eV": 0.3, "nearest_and_most_shifted_atoms": {"columns": "atom, x, y and z (Å from the defect's middle), Bader charge (e), and initial-state shift (eV; Cu 2p, O 1s and Zn 2p) from its own site in the perfect crystal, or for one of the defect's own atoms from its reference", "rows": ["Zn1 0.000 0.000 0.000 +0.65 -2.13", "O2 -1.623 1.064 -0.385 -1.13 -0.77", "O3 0.441 -0.995 1.656 -1.13 -0.79", "Cu4 1.777 0.019 -1.731 +0.50 -0.57", "Cu5 1.571 -2.071 0.602 +0.52 -0.58", "Cu6 -0.317 -2.018 -1.721 +0.51 -0.43", "Cu7 -0.586 2.130 -1.530 +0.52 -0.54", "Cu8 1.739 2.086 0.390 +0.52 -0.46", "Cu9 -2.648 0.069 -1.550 +0.53 -0.51", "Cu10 1.586 0.002 2.698 +0.53 -0.51", "O11 0.757 -1.053 -2.905 -1.09 -0.60", "O12 2.904 1.108 -0.680 -1.09 -0.57", "Cu13 -2.587 -2.116 0.453 +0.54 -0.55", "O14 -1.435 -3.050 -0.650 -1.10 -0.45", "Cu15 -0.427 2.168 2.650 +0.55 -0.51", "Cu16 -0.563 -2.071 2.738 +0.53 -0.46", "Cu17 -2.628 0.010 2.684 +0.55 -0.61"]}, "references": {"Zn_Cu(+1)": "One Zn lies on a 2-fold site of Cu, with 2 O at 1.85 Å."}, "primitive_cell_Å": ["4.2470 0.0000 0.0000", "0.0000 4.2470 0.0000", "0.0000 0.0000 4.2470"], "supercell_matrix": [[-2, 1, 2], [2, -2, 1], [2, 1, 2]], "nearest_image_Å": 12.7}, "run_times": ["r²SCAN relaxation in VASP, with core levels and a triplet's single point, 2 runs (120 atoms): 1,262 to 6,116 s each on 16 vCPUs (AMD EPYC).", "r²SCAN relaxation of the perfect cell in VASP, with core levels (120 atoms): 454 s on 16 vCPUs (AMD EPYC).", "r²SCAN single point in VASP, and its Bader charges in critic2, 3 runs (120 atoms): 435 to 463 s each on 16 vCPUs (AMD EPYC, Intel Xeon).", "r²SCAN single points without a core hole and with each, in VASP, from a semilocal warm-up, 4 runs (120 atoms): 516 to 1,087 s each on 16 vCPUs (AMD EPYC, Intel Xeon).", "HSE06 single point without a core hole, in VASP, from a semilocal warm-up, 3 runs (120 atoms): 1,283 to 2,066 s each on 16 vCPUs (AMD EPYC, Intel Xeon).", "HSE06 single point with a core hole, in VASP, from a semilocal warm-up, 6 runs (120 atoms): 1,105 to 2,410 s each on 16 vCPUs (AMD EPYC, Intel Xeon).", "PBEsol single points without a core hole and with each, in VASP, from a semilocal warm-up, 4 runs (120 atoms): 308 to 815 s each on 16 vCPUs (AMD EPYC, Intel Xeon).", "PBEsol single point without a core hole, in VASP, from a semilocal warm-up (120 atoms): 175 s on 16 vCPUs (AMD EPYC)."]}